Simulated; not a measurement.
{"property": "core-level binding energies and their shifts (XPS)", "surface": "amorphous Si₃N₄ with 4.3 NH₂ and 4.3 NH per nm²", "species": "SiF4 (silicon tetrafluoride), after a reaction on the surface. It is split into F3Si (bonded to the surface's N) and F (bonded to the surface's Si). Within the adsorbate 1 Si–F bond opened. Within the slab 1 Si–N bond opened.", "structure_from": "r²SCAN+rVV10 in our DFT code relaxed it, after a search with a learned potential. That search was for the whole adsorbate and met this product on the way, so other products may lie lower, and the barrier to it wasn't calculated. In that functional it lies at -1.27 eV from the clean slab and the free adsorbate.", "series": ["Core levels of the products of the adsorption of the compounds SiX4 on amorphous Si₃N₄ with 4.3 NH₂ and 4.3 NH per nm², changing the ligands", "Core levels of the products of the adsorption of the compounds MF4 on amorphous Si₃N₄ with 4.3 NH₂ and 4.3 NH per nm², changing the central atom M"], "slab": "The slab was cut from a glass that learned NEP potentials quenched from the melt, and that r²SCAN+rVV10 relaxed to zero stress. Its lower part is held, and the cut bonds there are capped with H. The learned PET-MAD-S 1.6 annealed both the glass and the slab's top, and r²SCAN+rVV10 then chose among several forms. Here its cell has 32 Si, 46 N, 28 H and 4 F in all, on 1.16 nm², which makes 0.86 of the added species per nm². This is one patch of 1.2 nm² of one glass, whose sites differ from each other and from other patches'. Its top has tetrahedra that share an edge, which may be unusually reactive. The clean face is metastable, as a rearranged form of a slab of 105 atoms lies about 2.9 eV lower in r²SCAN+rVV10.", "definition": "A binding energy is the energy that takes one electron out of that atom's core shell, with the other electrons relaxed and the nuclei held, as in the main line of an X-ray photoelectron spectrum (XPS). It counts from the clean face's vacuum level, with the substrate's own lines held where they are on the clean face, as spectra are aligned in practice. A measured spectrum counts from the sample's Fermi level, and so lies several eV lower, so it's the distances between the lines here, the substrate's included, that compare with one. A shift is this line less the other, so that a positive one is a higher binding energy. Its initial-state part is the change in the depth of the shell's Kohn–Sham level without a hole, and its final-state part is the rest, which is negative where the hole is better screened. Satellites, multiplets and vibrations are left out.", "method": "Plane-wave PAW DFT in VASP 6.6.1, in r²SCAN, HSE06 and PBEsol, all on that one structure, with a cutoff of 450 eV, real-space projectors, Gaussian smearing of 0.05 eV, the Γ point, and the Coulomb kernel cut off across the vacuum. The PAW files are Si_GW, N_GW, H and F. Each energy is the difference of two self-consistent total energies, with and without the hole (ΔSCF). The hole is spherical and has no spin, and the rest of the core is frozen. The runs have no spin. The electron leaves the slab. Our own classical correction turns the thin slab, with a hole in every cell, into a thick solid with one hole. It treats the hole as a charge in a layered dielectric (after Komsa and Pasquarello, Phys. Rev. Lett. 110, 095505, 2013), whose permittivity is the slab's own answer to a field in r²SCAN. With a hole the bands' fillings are held, with few or no empty bands, so VASP's warnings of too few bands and of their order are expected. The energy is minimised until a step gains under 3 meV, or for at most 16 steps (twice, if those still gain over 30), in PBEsol from the ground state's orbitals, and then in each other functional from the last one's. That aims at the state which grows out of the ground state, though where the hole pulls an empty level down, electrons can drift into it. Charges are Bader's, from critic2, and count the hole's own. They're only a rough guide to a shift, since a hole makes its atom's basin swell, and the border between two atoms of one element moves easily. So a species' gain of Bader electrons overstates what the hole draws from the slab, most of all where its atom is bonded to the surface. A bond here is a distance within about 0.4 Å of the sum of two covalent radii.", "scale": "The calculation gives only differences, so each functional is made to match one measured line of each element, which no shift depends on: Si 2p3/2 at 107.1 eV in SiH4 gas (our estimate from the 107.3 eV that Ozaki et al., 2016 give for Si 2p, which we take for the doublet's centre); F 1s at 694.31 eV in HF gas (as given by Beach, 1985); N 1s at 405.52 eV in NH3 gas (as given by Jana and Herbert, 2023).", "known_errors": "Our lab check was on OH, water and small molecules on oxides, half of them on TiO₂. r²SCAN missed 14 measured shifts between two lines of one element in one sample by 0.30 eV on average, or 11% of their mean size (HSE06 by 0.31 eV and PBEsol by 0.29 eV), and by 1.1 at most, and had the right sign in 14 of the 14 of 0.2 eV or more. It missed 4 distances between lines of unlike elements by 0.34 eV on average, or 0.16% (HSE06 by 0.26 eV and PBEsol by 0.53 eV), and by 0.5 at most. That met our own marks. It had no case like this one, with such a species on this sort of substrate, so these values' errors may be larger. On the molecules by which we chose the PAW files, r²SCAN's shifts differed on average from those of all-electron PySCF, whose whole core relaxes, by 0.18 eV for Si (7%; 6 molecules; 0.11 eV in the final-state part alone), 0.03 eV for F (3%; 8 molecules; 0.01 eV in the final-state part alone) and 0.04 eV for N (1%; 8 molecules; 0.02 eV in the final-state part alone). In tests on a few insulators and semiconductors, a line moved by 0.03 eV on average and 0.16 at most with the holes twice as far apart, at the same coverage (21 holes, in PBEsol); by 0.03 eV on average and 0.10 at most with a thicker slab (9 holes, in PBEsol); by 0.01 eV on average and 0.08 at most with a finer k-mesh (15 holes, in PBEsol); by 0.03 eV on average and 0.13 at most with a cutoff of 600 eV and exact projectors (9 holes, in r²SCAN). Between our thin slabs of one compound, the distance of the substrate's own lines from each other varies by up to about 0.4 eV (0.7 in SrTiO₃). No shift of a surface species from a free molecule was checked against measurements, and such a one also has the error of the face's vacuum level. The lines are for this coverage, and include the field of the species in the other cells. In three PBEsol tests outside metals, a quarter of the coverage moved a line by 0.14 to 0.37 eV, or 14 to 27% of the species' change to the vacuum level. A line also depends on its structure: bonds 0.02 Å shorter moved one molecule's Hf 4f by 0.22 eV.", "substrate": {"about": "Its own lines are of a hole on one atom near the clean slab's middle, which is only 5 Å under its outermost atoms, moved by their initial-state shifts to the mean of that element's atoms there.", "binding_energy_eV": {"Si 2p3/2": {"r²SCAN": 105.23, "HSE06": 105.27, "PBEsol": 105.11}, "N 1s": {"r²SCAN": 401.02, "HSE06": 401.07, "PBEsol": 401.17}}, "standard_deviation_of_those_atoms'_levels_in_r²SCAN_eV": {"Si": 0.29, "N": 0.36}, "electronic_permittivity_in_the_slab's_middle_in_r²SCAN": 4.1, "change_of_the_vacuum_level_from_the_clean_face's_in_r²SCAN_eV": 0.93}, "lines": [{"line": "Si 2p3/2", "atom": "Si1", "which_is": "Si in F3Si, bonded to 3 F, and to N of the surface", "atoms_like_it_with_itself": 1, "bond_lengths_ang": {"F": [1.58, 1.58, 1.59], "surface N": [1.67]}, "height_over_the_clean_face's_outermost_heavy_atom_ang": 1.1, "binding_energy_eV": {"r²SCAN": 107.92, "HSE06": 108.0, "PBEsol": 107.65}, "shifts": [{"from": "the substrate's own line", "eV": {"r²SCAN": 2.69, "HSE06": 2.73, "PBEsol": 2.54}, "initial-state_part_in_r²SCAN_eV": 1.3, "final-state_part_in_r²SCAN_eV": 1.39}, {"from": "free SiF4's Si bonded to 4 F", "eV": {"r²SCAN": -3.95, "HSE06": -3.97, "PBEsol": -3.95}, "initial-state_part_in_r²SCAN_eV": -2.15, "final-state_part_in_r²SCAN_eV": -1.8}], "in_r²SCAN": {"bader_charge_without_and_with_the_hole_e": [3.21, 3.44], "species'_gain_of_bader_electrons_with_the_hole": 0.41, "correction_for_the_hole's_images_already_included_eV": 2.72}}, {"line": "F 1s", "atom": "F2", "which_is": "F, bonded to Si of the surface", "atoms_like_it_with_itself": 1, "bond_lengths_ang": {"surface Si": [1.62]}, "height_over_the_clean_face's_outermost_heavy_atom_ang": -0.7, "binding_energy_eV": {"r²SCAN": 689.84, "HSE06": 689.74, "PBEsol": 689.78}, "shifts": [{"from": "free SiF4's F bonded to Si", "eV": {"r²SCAN": -4.73, "HSE06": -4.81, "PBEsol": -4.74}, "initial-state_part_in_r²SCAN_eV": -2.5, "final-state_part_in_r²SCAN_eV": -2.23}], "in_r²SCAN": {"bader_charge_without_and_with_the_hole_e": [-0.87, -0.05], "species'_gain_of_bader_electrons_with_the_hole": 0.14, "correction_for_the_hole's_images_already_included_eV": 2.35}}, {"line": "F 1s", "atom": "F3", "which_is": "F in F3Si, bonded to Si", "atoms_like_it_with_itself": 3, "bond_lengths_ang": {"Si": [1.59]}, "height_over_the_clean_face's_outermost_heavy_atom_ang": 0.8, "binding_energy_eV": {"r²SCAN": 691.21, "HSE06": 691.16, "PBEsol": 691.12}, "shifts": [{"from": "free SiF4's F bonded to Si", "eV": {"r²SCAN": -3.36, "HSE06": -3.4, "PBEsol": -3.41}, "initial-state_part_in_r²SCAN_eV": -1.77, "final-state_part_in_r²SCAN_eV": -1.59}], "in_r²SCAN": {"bader_charge_without_and_with_the_hole_e": [-0.85, -0.02], "species'_gain_of_bader_electrons_with_the_hole": 0.15, "range_of_the_like_atoms'_initial-state_shifts_from_this_one_eV": [-0.17, 0.0], "correction_for_the_hole's_images_already_included_eV": 2.7}}, {"line": "Si 2p3/2", "atom": "Si4", "which_is": "surface Si bonded to 3 N, and to F of the species", "atoms_like_it_with_itself": 1, "bond_lengths_ang": {"N": [1.69, 1.7, 1.71], "species F": [1.62]}, "height_over_the_clean_face's_outermost_heavy_atom_ang": -2.3, "binding_energy_eV": {"r²SCAN": 105.62, "HSE06": 105.66, "PBEsol": 105.47}, "shifts": [{"from": "the substrate's own line", "eV": {"r²SCAN": 0.39, "HSE06": 0.4, "PBEsol": 0.36}, "initial-state_part_in_r²SCAN_eV": 0.07, "final-state_part_in_r²SCAN_eV": 0.32}], "in_r²SCAN": {"bader_charge_without_and_with_the_hole_e": [3.12, 3.17], "correction_for_the_hole's_images_already_included_eV": 2.22}}, {"line": "N 1s", "atom": "N5", "which_is": "surface N bonded to H and Si, and to Si of the species", "atoms_like_it_with_itself": 1, "bond_lengths_ang": {"H": [1.01], "Si": [1.73], "species Si": [1.67]}, "height_over_the_clean_face's_outermost_heavy_atom_ang": -0.2, "binding_energy_eV": {"r²SCAN": 402.28, "HSE06": 402.32, "PBEsol": 402.33}, "shifts": [{"from": "the substrate's own line", "eV": {"r²SCAN": 1.26, "HSE06": 1.25, "PBEsol": 1.16}, "initial-state_part_in_r²SCAN_eV": 0.53, "final-state_part_in_r²SCAN_eV": 0.73}], "in_r²SCAN": {"bader_charge_without_and_with_the_hole_e": [-1.99, -1.57], "correction_for_the_hole's_images_already_included_eV": 2.51}}], "agreement_of_the_functionals": {"shifts_whose_sign_they_agree_on": 6, "shifts_whose_sign_they_disagree_on": 0, "their_mean_span": "0.08 eV, or 3% of the shifts' mean size"}, "clean_face's_top_atoms'_binding_energies_in_r²SCAN_eV": ["N bonded to 2 H and Si, 1.0 Å deep: 402.50", "Si bonded to 4 N, 2.6 Å deep: 105.38", "N bonded to H and 2 Si, 2.2 Å deep: 401.38", "N bonded to 3 Si, 3.2 Å deep: 400.43", "N bonded to 3 Si, 3.0 Å deep: 401.13"], "structure": {"about": "In Å, with z along the outward normal. The atoms with lines are numbered, and the rest of the species and the slab's nearest atoms follow.", "cell_ang": [[10.728, 0.0, 0.0], [0.593, 10.854, 0.0], [0.0, 0.0, 22.0]], "atoms": ["Si1 0.00 0.00 0.00", "F2 -3.44 -1.34 -1.79", "F3 1.51 0.37 -0.33", "Si4 -3.52 -0.93 -3.35", "N5 -0.89 -0.64 -1.26", "F 0.08 -1.08 1.15", "F -0.59 1.30 0.67", "H -1.14 -1.62 -1.13", "N -5.17 -0.55 -3.53", "N -2.41 0.30 -3.72", "N -2.91 -2.31 -4.16", "Si -0.93 -0.03 -2.88", "H -1.15 3.20 -0.37", "H 2.32 -0.25 -2.41", "H -2.41 -3.56 -1.78", "N -0.24 1.56 -2.61", "N -0.23 -1.36 -3.83", "Si -6.17 -1.93 -3.37", "Si -5.57 0.92 -4.40", "Si -1.32 -2.29 -4.81", "Si -3.97 -3.64 -4.48", "N -1.86 3.34 -1.07", "H -2.69 2.84 -0.76", "N -4.26 0.99 -5.54", "N -5.31 -3.38 -3.44", "Si -2.84 1.67 -4.87", "N 1.99 -0.08 -3.35", "H -6.65 -1.54 -1.09", "N -1.78 -4.34 -1.94", "H -5.39 -4.05 -2.68", "N -7.10 -1.91 -1.92"]}, "run_times": ["the ground state of a slab in VASP, in PBEsol and then r²SCAN and then HSE06, with its answer to a field (110 atoms): 685 s on 16 vCPUs (AMD EPYC).", "a core hole of a slab in VASP, in PBEsol and then r²SCAN and then HSE06, 5 runs (110 atoms): 260 to 429 s each on 16 vCPUs (AMD EPYC, Intel Xeon)."]}